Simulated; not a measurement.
{"formula": "HoTeI", "space_group": "Pmmn", "property": "refractive index and optical absorption", "method": {"name": "r²SCAN+rVV10 by independent particles, moved to HSE06's gap, without excitons, local fields, phonons or spin–orbit coupling", "program": "our DFT code", "known_error": "We have no test with 4f electrons held in the core, and in our tests on 54 other crystals with direct gaps over 1.2 eV, it missed the refractive index measured below the gap by 3% on average."}, "notes": ["The onsets share the error of HSE06's gap. In our tests on six semiconductors with 4f electrons in the core, HSE06's gap was narrower than the measured one, mostly an edge of absorption, by 0.35 eV on average and by up to 0.6.", "The remaining notes are on the crystal's structure and ground state.", "Ho is calculated as trivalent, with its 4f electrons held in the core, so their moment and levels are left out. Its PAW file is pslibrary's, regenerated with an added f projector that was set by agreement with VASP.", "The gap in r²SCAN+rVV10 is typically 20 to 30% too narrow, by our tests.", "With spin–orbit coupling a gap in r²SCAN+rVV10 is usually too narrow, so it needn't be nearer the real one than the gap without.", "The ground state's values with spin–orbit coupling are our DFT code's without it, plus the changes that VASP finds in r²SCAN, since our DFT code can't add it with our PAW files that hold 4f electrons in the core."], "caution": "Some of these results are doubtful; see the notes after them.", "structure": {"origin_choice": 2, "cell": {"a": 4.289, "b": 6.056, "c": 8.628}, "sites": [["Ho", "2a", 0.25, 0.25, 0.1337], ["Te", "2b", 0.25, 0.75, 0.1185], ["I", "2b", 0.25, 0.75, 0.6211]], "relaxed_in": "r²SCAN+rVV10", "starting_structure": "a calculated one, made by putting other elements into a structure from the Materials Project or the Crystallography Open Database and relaxing it with the learned potential PET-OMat"}, "values": {"refractive_index_at_long_wavelengths": 2.49, "electronic_permittivity": 6.2, "refractive_index_at_589_nm": 2.76, "refractive_index_at_589_nm_by_polarisation": {"along a": 2.74, "along b": 2.96, "along c": 2.55}, "birefringence_at_long_wavelengths": 0.233, "birefringence_at_589_nm": 0.414, "abbe_number": null, "onset_of_direct_absorption_at_1_per_μm_eV": 2.8, "onset_above_band_gap_eV": 0.82, "onset_of_direct_absorption_at_10_per_μm_eV": 3.0, "direct_absorption_at_589_nm_per_μm": 0, "efficiency_of_an_ideal_solar_cell_0.5_μm_thick_by_direct_absorption_percent": 5.4}, "ground_state": {"method": "r²SCAN+rVV10", "program": "our DFT code", "energy_above_hull_meV_per_atom": 4, "magnetic_order_without_4f_moments": "none"}, "notes_on_the_results": {"notes": ["Every transition is moved up by 0.37 eV, which makes the least direct gap 2.01 eV, as in HSE06. The band gap in HSE06 is 1.98 eV, and without phonons nothing is absorbed between the two.", "The transition across r²SCAN+rVV10's least direct gap, at Γ, is forbidden or nearly so: its Kane energy 2|p|²/m is under 0.01 eV. The first transition at that point whose mean Kane energy is 1 eV or more lies 0.81 eV higher.", "Direct absorption that is under 1 per μm, but can still matter in a thick piece, begins at the least direct gap of 2.01 eV.", "Some polarisation reaches 1 per μm at 2.79 eV, and at 3.10 eV all of them do, a spread of 0.32 eV. By axis, it is first reached at 2.97 eV along a, 2.79 eV along b and 3.10 eV along c.", "Up to 9 eV, the mean ε₂, smoothed by 0.1 eV, has peaks of 10 at 3.4 eV and 7.4 at 7.1 eV.", "The mean index rises by 0.3062 from 656 to 486 nm, for an Abbe number of 5.7, which doesn't count, since the crystal absorbs at or near those wavelengths.", "Sunlight (AM1.5G) offers 14.9 mA/cm² above the band gap of 1.98 eV, of which a film 500 nm thick on a mirror, with no reflection at its front, absorbs 3.6. With only the radiative loss of a perfect absorber with that gap, a film's efficiency would be 5.4%.", "Local fields would lower the index and the absorption most for light polarised perpendicular to its layers. In our tests on four layered semiconductors, that index less the one within the layers was 0.2 to 0.6 too high, so a large birefringence may be half the real one, and a small one many times too small or of the wrong sign. If p, d or f levels of Te and I form a band edge, spin–orbit coupling mixes them, which can brighten a weak or forbidden transition, though not one that parity forbids, and can shrink the spread between polarisations. The 4f electrons of Ho are held in the core, so every transition from or to them is missing, and the real crystal can absorb light below these onsets.", "Spin–orbit coupling, which is left out, narrows the least direct gap by an estimated 0.25 eV, and may move the onsets by as much.", "The remaining notes are on the crystal's structure and ground state.", "The crystal's relaxation moved far from the starting structure.", "The ground state's band edges weren't searched for again with spin–orbit coupling, so its gap with that may be too wide."]}, "run_times": {"this_property": ["Our DFT code, HSE06 single point with band energies (6 atoms, 54 k-points, bands at 3 k-points): 84 s on 16 vCPUs (Intel Xeon).", "Our DFT code, r²SCAN+rVV10 single point with independent-particle optics (6 atoms, 80 k-points, 40-point k-mesh for the optics, 93 bands, k·p interpolation between the k-points): 59 s on 4 vCPUs (Intel Xeon).", "Our DFT code, r²SCAN+rVV10 single point with independent-particle optics (6 atoms, 80 k-points, 1 k-point for the optics, 24 empty bands): 21 s on 4 vCPUs (Intel Xeon).", "Together these used 28 vCPU-minutes."]}}